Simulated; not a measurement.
{"formula": "Ca4Sb2O", "space_group": "I4/mmm", "property": "point defect", "of": {"defect": "O on Sb's site"}, "method": {"name": "HSE06 supercell at one k-point, with the atoms held where r²SCAN+rVV10 left them after a search in PBEsol, and corrected for its size", "program": "VASP 6.6.1, with our DFT code for the band gap and the permittivities, and pydefect 0.10.1 for the correction"}, "notes": ["Charges from +1 to −1 were calculated, in a supercell of 49 atoms whose images lie 10.4 Å apart. There, at one mean-value k-point, away from Γ, VASP relaxed eleven defect structures with PBEsol, and then, with r²SCAN+rVV10, the best at each charge that the defect held. A relaxation stops, often at its first step in the second functional, once it is predicted to gain under 4 meV more in the first or 8 meV in the second, and that gain is counted. One that runs out of steps may have up to 50 meV left. The size correction (after Kumagai and Oba) uses a static permittivity of 17 to 33 by axis.", "Only the nearest neighbours are listed, so longer bonds may be left out.", "The remaining notes are on the crystal's structure and ground state.", "The gap in r²SCAN+rVV10 is typically 20 to 30% too narrow, by our tests.", "With spin–orbit coupling a gap in r²SCAN+rVV10 is usually too narrow, so it needn't be nearer the real one than the gap without."], "caution": "Some of these results are doubtful; see the notes after them.", "structure": {"cell": {"a": 4.668, "c": 16.212}, "sites": [["Ca", "4c", 0, 0.5, 0], ["Ca", "4e", 0, 0, 0.1651], ["Sb", "4e", 0, 0, 0.3607], ["O", "2a", 0, 0, 0]], "relaxed_in": "r²SCAN+rVV10", "starting_structure": "a measured one from the Crystallography Open Database"}, "values": {"host_band_gap_eV": 1.54, "stable_charges": [1, 0, -1], "transition_levels": [{"charges": "+1/0", "above_valence_band_eV": 1.46, "below_conduction_band_eV": 0.08}, {"charges": "0/-1", "above_valence_band_eV": 1.49, "below_conduction_band_eV": 0.05}]}, "ground_state": {"method": "r²SCAN+rVV10", "program": "our DFT code", "energy_above_hull_meV_per_atom": 0, "magnetic_order": "none"}, "notes_on_the_results": {"notes": ["VASP then ran HSE06 on three of the defect's structures and on the perfect cell, with the atoms held. Those are the states that were stable in r²SCAN or might become so, and the hybrid hasn't tested any other charge. The valence-band top is the perfect cell's highest level, moved by r²SCAN's step from its k-point to the true top, and the gap of 1.5 eV is HSE06's by our DFT code. These values leave out spin–orbit coupling, which narrows the ground state's gap by 0.18 eV.", "As the Fermi level rises through the gap, the defect's charge goes from +1 to 0, then −1. (+1/0) lies 1.46 eV above the valence-band top and 0.08 eV below the conduction-band bottom. (0/−1) lies 1.49 eV above the valence-band top and 0.05 eV below the conduction-band bottom.", "Counting from the valence-band top, the study from r²SCAN+rVV10's energies, in the same gap, has (+1/0) at 1.31 eV; (0/−1) at 1.47 eV.", "At a charge of +1, it has 4 Ca at 2.35 Å, where Sb had 9 Ca at 3.17 to 3.33 Å (of which 5 Ca are now 3.88 to 4.55 Å away), and lies 1.2 Å off the site. At a charge of 0, with one unpaired electron and 63% of the atoms' spin on one O and four Ca, it has 4 Ca at 2.26 to 2.37 Å, where Sb had 9 Ca at 3.17 to 3.33 Å (of which 5 Ca are now 3.57 to 4.64 Å away), and lies 1.4 Å off the site, and one Ca atom has moved 1.1 Å towards the defect's site. At a charge of −1, it has 4 Ca at 2.19 to 2.34 Å, where Sb had 9 Ca at 3.17 to 3.33 Å (of which 5 Ca are now 3.61 to 4.76 Å away), and lies 1.6 Å off the site, and one Ca atom has moved 1.4 Å towards the defect's site.", "The charge 0 is stable by only 0.02 eV, which is within this method's error, so it may not be stable at all. The level (0/−1) lies so near the conduction-band bottom that the charge −1 may not be stable."], "on_the_method": {"known_error": "This sort of defect wasn't checked systematically, but donors' levels deeper than 0.1 eV were 0.3 eV from measured ones on average, and anion vacancies' 0.5 eV."}}, "run_times": {"this_property": ["Our DFT code, r²SCAN single point, 2 runs (7 atoms): 6 s (75 k-points) and 7 s (243 k-points) on 4 vCPUs (Intel Xeon Platinum 8488C).", "Our DFT code, r²SCAN single point with band energies, 5 runs (7 atoms, 75 k-points): from 4 s (bands at 5 k-points) to 8 s (bands at 55 k-points) on 4 vCPUs, summing to 29 s.", "Our DFT code, HSE06 single point with band energies (7 atoms, 147 k-points, bands at 2 k-points): 58 s on 16 vCPUs (AMD EPYC).", "Our DFT code, r²SCAN single point with band energies (7 atoms, 147 k-points, bands at 4 k-points): 7 s on 4 vCPUs (AMD EPYC).", "Our DFT code, r²SCAN DFPT Γ-point phonons, permittivity and Born charges with their ground state (7 atoms, 100 k-points, 600-point k-mesh for the density and further k-points of its own for the field's response): 37 s on 16 vCPUs (AMD EPYC).", "pydefect, finite-size charge corrections, 12 runs: 2 to 3 s each on 4 vCPUs, summing to 30 s.", "Its runs, timed or not, include those on the perfect crystal, and the semilocal search for the defect's structures."]}}